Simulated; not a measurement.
{"formula": "Sr4AgTi3O12", "space_group": "Im-3m", "property": "relaxed structure and formation energy", "method": {"name": "r²SCAN", "program": "dft", "known_error": "On oxides and halides in our tests, it missed measured formation enthalpies by 0.07 eV per atom and volumes by 1% on average. Its competing phases and elements may have used any of our builds. Put on one zero, their energies agreed within 0.13 meV per atom in nine of ten, but about one magnetic run in fifty ended in another state."}, "notes": ["A learned potential took the relaxation's first steps, and DFT finished it. No distortion of lower symmetry was looked for, except any that an order of spins or orbitals brings, so the crystal may be unstable against one.", "The hull is built from a list of measured and predicted phases of these elements, in the same method. Most of those were relaxed by a learned potential and then loosely by DFT, which in a few left the potential's cell as it was.", "In our tests the cohesive energies of 22 transition metals missed by 0.4 eV per atom on average, and a compound carries its elements' errors in proportion.", "The states at the Fermi level are averaged over about 0.1 eV.", "A label such as O1 counts that element's sites, in the structure's order.", "Our list of phases has no other structure of this formula, so none was compared."], "caution": "Some of these results are doubtful; see the notes after them.", "structure": {"cell": {"a": 7.873}, "sites": [["Ag", "2a", 0, 0, 0], ["Sr", "8c", 0.25, 0.25, 0.25], ["Ti", "6b", 0, 0.5, 0.5], ["O", "12d", 0.25, 0, 0.5], ["O", "12e", 0.2576, 0, 0]], "relaxed_in": "r²SCAN", "before_relaxation": {"source": "a calculated one from the Alexandria database", "space_group": "Im-3m", "cell": {"a": 7.968}, "sites": [["Ag", "2a", 0, 0, 0], ["Sr", "8c", 0.25, 0.25, 0.25], ["Ti", "6b", 0, 0.5, 0.5], ["O", "12d", 0.25, 0, 0.5], ["O", "12e", 0.2595, 0, 0]]}}, "values": {"formation_energy_eV_per_atom": -2.86, "energy_above_hull_meV_per_atom": 82, "cohesive_energy_eV_per_atom": 5.77, "band_gap_eV": 0.0, "states_at_fermi_level_per_eV_per_atom": 0.15, "unenhanced_sommerfeld_coefficient_mJ_per_K2_per_mol_of_atoms": 0.35, "density_g_per_cm3": 5.4, "volume_Å3_per_atom": 12.2, "magnetic_order": "none", "list_of_orders": [{"order": "spins opposed in all of the Ag–Ag pairs at 6.82 Å (0.3 μB on Ag)", "energy_meV_per_magnetic_atom": -50}, {"order": "no moments", "energy_meV_per_magnetic_atom": 0}], "dimensions_of_bonding": 3, "is_polar": false, "nearest_neighbours_Å": {"Ti–O": 1.91, "Ag–O": 2.03, "Sr–O": 2.78}, "neighbours": {"Ag": "6 O at 2.03 Å [AgO₆ octahedron]", "Sr": "12 O at 2.78 Å [SrO₁₂ cuboctahedron]", "Ti": "6 O (2 at 1.91 and 4 at 1.97 Å) [TiO₆ octahedron]", "O1": "2 Ti at 1.97 Å (180° apart) and 4 Sr at 2.78 Å", "O2": "1 Ti at 1.91 Å, 1 Ag at 2.03 Å (Ti–O–Ag 180°) and 4 Sr at 2.78 Å"}, "shortest_distances_of_other_pairs_Å": {"Ag–Sr": 3.41, "Sr–Ti": 3.41, "Ag–Ti": 3.94, "Sr–Sr": 3.94, "Ti–Ti": 3.94}, "lowest_mixture_of_other_formulas": [{"formula": "SrTiO3", "space_group": "I4/mcm", "share_of_atoms": 0.75, "formation_energy_eV_per_atom": -3.454, "structure_is_from": "the Materials Project"}, {"formula": "SrAg2O4", "space_group": "I4_1/a", "share_of_atoms": 0.175, "formation_energy_eV_per_atom": -1.11, "structure_is_by_analogy": true}, {"formula": "SrO2", "space_group": "C2/c", "share_of_atoms": 0.075, "formation_energy_eV_per_atom": -2.097, "structure_is_from": "OQMD"}], "energy_above_that_mixture_meV_per_atom": 82}, "notes_on_the_results": {"notes": ["Through its 6 O, Ag shares faces with 8 Sr, and corners with 6 Ti. Through its 12 O, Sr shares faces with 2 Ag, 6 Sr and 6 Ti, and corners with 12 Sr. Through its 6 O, Ti shares faces with 8 Sr, and corners with 2 Ag and 4 Ti (Ti–O–Ti 180°).", "The formation energy is relative to fcc Ag, fcc Sr (ferromagnetic in r²SCAN, unlike the real metal; the moments lower that metal by about 8 meV per Sr atom), ω-Ti (lower in r²SCAN than its usual form) and O₂ molecules.", "The SrO₂ in the mixture lies 9 meV per atom below a measured form, which is in space group I4/mmm (COD 1010114).", "This is the lowest state found from nine collinear starts. The list's distances and energies, per Ag, are from rougher runs with fewer k-points, on the structure relaxed from parallel spins. The lowest of them had no final run.", "Its Fermi level lies about 1.1 eV below a gap of about 1.6 eV, with 3 holes between them for every 20 atoms.", "By the formula's charges, there are holes on its Ag or its anions, which r²SCAN may spread too far. So the real crystal may have moments or a gap, as most other salts with such holes do in our calculations."]}, "run_times": {"relaxation_and_ground_state": ["The learned potential PET-MAD, first guess at the structure, which DFT may not use (20 atoms): 14 s on 4 vCPUs (Intel Xeon).", "r²SCAN single point, 11 runs (20 atoms): from 6 s (5×5×5 k-mesh, light settings) to 16 s (5×5×5 k-mesh, spin-polarised, light settings) on 4 vCPUs, summing to 2.1 min.", "r²SCAN single point, 9 runs (40 atoms, spin-polarised): from 6 s (54 k-points, light settings) to 49 s (64 k-points, light settings) on 16 vCPUs, summing to 3.4 min.", "r²SCAN relaxation (20 atoms, 6×6×6 k-mesh, 5 steps): 8 s on 16 vCPUs (AMD EPYC).", "r²SCAN single point, 3 runs (40 atoms, 256 k-points, spin-polarised): 2.2 to 3.9 min each on 16 vCPUs, summing to 8.8 min.", "r²SCAN single point with band energies (20 atoms, 6×6×6 k-mesh, bands at 50 k-points): 5 s on 16 vCPUs (AMD EPYC).", "Together these used 3.5 vCPU-hours."]}}